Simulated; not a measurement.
{"formula": "Cs2TiO3", "space_group": "Cmcm", "property": "spin–orbit splittings at the band edges", "method": {"name": "r²SCAN with spin–orbit coupling", "program": "dft", "known_error": "In our tests on 11 semiconductors with no atom heavier than tellurium, r²SCAN's split-off energies were typically 5% under the measured ones (in Carrier and Wei, arXiv:cond-mat/0403409), while its gaps are usually too narrow, and its spin splittings have had only one test against measurement (Sakano et al., arXiv:1205.3005)."}, "notes": ["The bands, and so the gap, were made self-consistent with spin–orbit coupling, with no atom moved.", "The crystal has an inversion, which with time reversal keeps every level twofold, so no band's spins are split.", "Coordinates of k are in the reciprocal axes of the conventional cell.", "The remaining notes are on the crystal's structure and ground state.", "In a wide-gap oxide of Ti, V, Nb, Ta, Mo or W, the gap in r²SCAN is typically 0 to 15% below the measured edge of absorption, by our tests."], "caution": "The crystal's structure or ground state is in some doubt; see the notes after the results.", "structure": {"cell": {"a": 12.814, "b": 7.115, "c": 6.162}, "sites": [["Cs", "8g", 0.1553, 0.3011, 0.25], ["Ti", "4c", 0, 0.8464, 0.25], ["O", "4a", 0, 0, 0], ["O", "8g", 0.1146, 0.708, 0.25]], "relaxed_in": "r²SCAN", "starting_structure": "a calculated one from the Alexandria database"}, "values": {"r²SCAN_gap_without_the_coupling_eV": 3.98, "r²SCAN_gap_with_the_coupling_eV": 3.97, "valence_top_at": "zone-boundary point k = (1, 0, 0)", "conduction_bottom_at": "zone-boundary point k = (1, 0, 0)", "valence_spin_splitting_meV": 0, "valence_spin_splitting_coefficient_α_eV_Å": 0, "conduction_spin_splitting_meV": 0, "conduction_spin_splitting_coefficient_α_eV_Å": 0}, "ground_state": {"method": "r²SCAN", "program": "dft", "energy_above_hull_meV_per_atom": 13, "magnetic_order": "none"}, "notes_on_the_results": {"notes": ["Without the coupling, neither edge is a threefold level that lies clear of the other bands, so no split-off energy is given.", "The remaining notes are on the crystal's structure and ground state.", "The crystal lies 13 meV per atom above another structure of this formula, one built by analogy with a form of Rb₂TiO₃, in space group Cmce."]}, "run_times": {"this_property": ["r²SCAN+SOC single point with band energies (12 atoms, 36 k-points, with a search for the band edges over many further k-points): 13 s on 16 vCPUs (Intel Xeon)."]}}